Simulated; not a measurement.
{"material": "amorphous Mo₄₄B₄₀Ti₁₀W₆", "nominal_atomic_percent": {"B": 40.0, "Mo": 44.0, "Ti": 10.0, "W": 6.0}, "how_its_cells_were_made": "The learned potential PET-MAD-S 1.6 cooled 6 melts of about 100 atoms (starting temperature 3700 to 4200 K) at 100 to 120 K/ps, with its pressure corrected to DFT's, to 45% of their starting temperature, and then to 300 K in a few ps. VASP, in r²SCAN at one k-point, without spin, then relaxed each glass's atoms and volume at 0 K. So fast a quench leaves more disorder than a real glass has, and the composition may really crystallise or unmix.", "cell": "Number 2 of 6. One cell's values scatter about the glass's.", "atoms_in_the_cell": {"B": 40, "Mo": 44, "Ti": 10, "W": 6}, "structure": {"method": "A learned potential's quench, relaxed in r²SCAN by VASP.", "cubic_cell_side_angstrom": 10.63, "positions_angstrom": {"B": [[8.04, 4.41, 2.31], [8.38, 10.57, 1.82], [0.92, 3.12, 3.29], [4.37, 3.15, 5.13], [4.98, 10.54, 9.54], [8.68, 9.0, 5.82], [1.47, 7.91, 4.83], [3.91, 7.14, 9.66], [0.98, 4.57, 6.84], [0.2, 9.33, 9.34], [4.4, 3.13, 1.74], [7.89, 2.79, 6.27], [4.47, 7.39, 2.17], [3.93, 3.2, 10.59], [10.08, 5.26, 6.4], [3.75, 3.0, 7.39], [10.56, 1.67, 0.71], [0.73, 6.74, 3.68], [5.88, 0.17, 8.06], [4.9, 6.41, 7.14], [0.26, 1.21, 5.49], [7.53, 2.53, 9.79], [0.39, 7.6, 8.81], [8.36, 7.43, 9.79], [0.86, 4.3, 10.48], [2.33, 0.59, 2.32], [3.47, 9.75, 10.02], [4.8, 10.23, 4.54], [1.93, 1.84, 3.45], [2.44, 10.44, 6.86], [2.6, 4.3, 10.4], [7.59, 6.93, 4.14], [8.08, 6.48, 8.44], [10.49, 5.61, 0.31], [5.82, 2.01, 1.93], [9.73, 9.47, 1.67], [8.29, 0.82, 3.42], [0.98, 1.58, 9.88], [3.3, 6.89, 7.83], [8.75, 6.07, 6.99]], "Mo": [[5.83, 8.26, 3.74], [5.27, 5.87, 4.8], [8.32, 5.46, 0.12], [4.28, 4.82, 8.89], [1.88, 6.21, 9.65], [10.19, 3.82, 1.7], [2.91, 1.04, 8.74], [7.89, 1.21, 8.03], [2.11, 8.86, 8.4], [6.93, 7.23, 6.48], [10.02, 3.01, 6.78], [9.35, 6.37, 2.55], [5.39, 2.27, 8.85], [10.38, 7.8, 0.31], [7.75, 8.42, 1.01], [8.1, 4.87, 5.18], [1.15, 6.85, 6.87], [0.4, 9.51, 5.85], [7.64, 4.17, 8.21], [9.71, 7.17, 5.1], [0.6, 4.84, 4.62], [10.54, 0.83, 2.71], [1.39, 5.74, 1.8], [9.77, 2.84, 9.66], [8.6, 9.14, 3.64], [5.2, 8.62, 0.51], [4.11, 1.6, 3.46], [3.65, 9.48, 2.69], [8.19, 2.23, 1.51], [9.32, 8.6, 7.81], [4.74, 8.8, 8.19], [6.1, 6.59, 9.44], [5.79, 3.85, 6.59], [6.51, 1.83, 4.76], [6.03, 3.83, 3.29], [3.14, 5.05, 6.37], [3.09, 4.05, 3.52], [6.75, 0.58, 0.11], [1.49, 10.35, 0.34], [2.24, 10.59, 4.59], [6.28, 10.58, 2.69], [6.54, 9.81, 6.08], [4.2, 0.94, 0.74], [2.99, 6.76, 3.67]], "Ti": [[4.04, 5.38, 1.13], [6.59, 6.2, 2.1], [6.13, 3.77, 0.34], [4.45, 0.97, 6.37], [3.67, 8.28, 5.81], [10.17, 5.45, 8.66], [2.02, 2.61, 1.18], [2.05, 2.58, 5.76], [9.26, 2.86, 4.11], [0.28, 0.61, 7.93]], "W": [[7.16, 9.16, 9.01], [2.62, 7.92, 0.82], [0.8, 8.66, 2.8], [1.72, 3.34, 8.59], [8.83, 0.56, 5.6], [9.4, 0.03, 10.37]]}}, "density": {"method": "The volume that VASP's r²SCAN gave after the learned potential's quench.", "known_error": "Against 31 measured amorphous metals it was 3% high on average, and its root-mean-square error in a change was 9%.", "g_per_cm3": 8.62}, "resistivity": {"method": "Calculated by the Kubo–Greenwood formula, in r²SCAN without spin, by our plane-wave PAW DFT code, at 500 eV on a shifted 3×3×3 mesh. The formula's delta function is broadened to a half-width of 0.1 eV at 1/e of its height. The conductivity is averaged over the axes. The structure is VASP's relaxed one, with no thermal motion, so the temperature enters only by the Fermi function. Spin–orbit coupling, localisation beyond the cell, and a real sample's impurities, voids and surfaces are left out.", "known_error": "It narrowly missed our bar on 93 measured amorphous metals with under 40% of Mn, Fe and Co. It was about 10% low on average, and the root-mean-square error of the logarithm was 26% (32% among films), against 53% for one constant. By a split made afterwards, the 71 that are based on transition metals give 21% against 28%, with 83% of clearly different pairs in the right order, where our bar is 85%. All ten that measure over 300 µΩ cm came out at 0.4 to 0.7 of that. Only one of the 93 held nitrogen, and none was a boride or phosphide of an early transition metal.", "cautions": ["Some of these results are doubtful; see the notes after them."], "at_300_k_microohm_cm": 172.0, "at_other_broadenings_microohm_cm": {"0.05 eV": 188.0, "0.2 eV": 159.0, "0.4 eV": 153.0}, "notes_on_the_results": {"cautions": ["In this cell, the program found no broadening at which the conductivity is level at 300 K.", "Among the checked alloys that were calculated at 100 to 200 µΩ cm, one constant did as well as this method (22%), so a small difference from another such alloy may not be real."]}}, "density_of_states": {"method": "Our sums over the same levels, in r²SCAN without spin, by our plane-wave PAW DFT code, each broadened by exp(−x²/s²) with s = 0.15 eV, and counting both spins.", "known_error": "It wasn't checked against measurements. A measured Sommerfeld coefficient is larger than the bare one, by the electrons' coupling to vibrations and spins.", "at_the_fermi_level_per_ev_and_atom": 0.47}, "run_times": ["r²SCAN ground state and Kubo–Greenwood sums in our DFT code (100 atoms): 120 s on 16 vCPUs (AMD EPYC)."]}